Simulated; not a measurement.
{"formula": "LiPu4F10", "space_group": "P-1", "property": "magnetic ground state among collinear orders", "method": {"name": "r²SCAN+U (U = 1 eV on Pu)", "program": "dft", "known_error": "Our tests don't give its error for the magnetic order of a compound of Np or Pu, and it can choose the wrong order, or give one to a crystal that really has none. Its competing phases and elements may have used any of our builds. Put on one zero, their energies agreed within 0.13 meV per atom in nine of ten, but about one magnetic run in fifty ended in another state."}, "notes": ["The moments are spins alone, and a site's is that within a sphere whose radius is about 0.4 of its atom's shortest bond.", "A label such as Pu3 counts that element's sites, in the structure's order.", "The values with spin–orbit coupling rest on a further run, with no atom moved and the spins started along c. All the others leave it out. A small change in an actinide's spin doesn't show that the coupling matters little.", "The polarisation is averaged over about 0.1 eV.", "The moments on plutonium are the spins alone, without the orbital moment, which opposes the spin and is usually as large or larger. The real moments on plutonium, and their order, may be quite different, and in many such metals they vanish. With five 5f electrons plutonium's real moment is about 1 μB at most, and with six it is zero, so a larger spin here doesn't mean a larger real moment."], "caution": "Some of these results are doubtful; see the notes after them.", "structure": {"cell": {"a": 5.738, "b": 9.071, "c": 9.148, "alpha": 89.63, "beta": 88.39, "gamma": 89.02}, "sites": [["Li", "2i", 0.1945, 0.227, 0.2027], ["Pu", "2i", 0.2412, 0.8569, 0.4562], ["Pu", "2i", 0.2463, 0.4557, 0.6472], ["Pu", "2i", 0.2527, 0.6454, 0.0472], ["Pu", "2i", 0.262, 0.0432, 0.8525], ["F", "2i", 0.0024, 0.2486, 0.7499], ["F", "2i", 0.0018, 0.3506, 0.4572], ["F", "2i", 0.003, 0.8484, 0.9509], ["F", "2i", 0.0111, 0.0609, 0.3339], ["F", "2i", 0.0145, 0.435, 0.1519], ["F", "2i", 0.4712, 0.1601, 0.0615], ["F", "2i", 0.4852, 0.6481, 0.5361], ["F", "2i", 0.4879, 0.5424, 0.8472], ["F", "2i", 0.4941, 0.9523, 0.6453], ["F", "2i", 0.495, 0.7514, 0.2475]], "relaxed_in": "r²SCAN+U (U = 1 eV on Pu)", "starting_structure": "a calculated one from the Alexandria database"}, "values": {"magnetic_order": "ferromagnetic", "kind_of_order_is_decided_in_this_method": true, "net_moment_μB_per_formula_unit": 23.0, "magnetisation_T": 1.13, "site_moments_μB": {"Pu3": 5.01, "Pu1": 5.02, "Pu2": 4.95, "Pu4": 5.03}, "spin_polarisation_at_fermi_level_percent": 100, "whole_band_gap_of_the_insulating_spin_eV": 7.18, "with_spin_orbit": {"sizes_of_spin_moments_μB": {"Pu": 4.82}, "net_spin_moment_μB_per_formula_unit": 22.46}, "without_it_on_the_same_k_points": {"sizes_of_spin_moments_μB": {"Pu": 5.0}, "net_spin_moment_μB_per_formula_unit": 23.0}, "list_of_orders": [{"order": "parallel spins", "energy_meV_per_magnetic_atom": 0}, {"order": "spins opposed in none of the Pu–Pu pairs at 3.86 Å, none at 3.94 Å and 2/5 at 4.00 Å", "energy_meV_per_magnetic_atom": 2.5}, {"order": "spins opposed in none of the Pu–Pu pairs at 3.86 Å, none at 3.94 Å and 3/5 at 4.00 Å", "energy_meV_per_magnetic_atom": 5.6}, {"order": "spins opposed in none of the Pu–Pu pairs at 3.86 Å, all at 3.94 Å and none at 4.00 Å", "energy_meV_per_magnetic_atom": 5.7}, {"order": "spins opposed in all of the Pu–Pu pairs at 3.86 Å, none at 3.94 Å and 3/5 at 4.00 Å", "energy_meV_per_magnetic_atom": 9.6}]}, "ground_state": {"method": "r²SCAN+U", "program": "dft", "energy_above_hull_meV_per_atom": 109}, "notes_on_the_results": {"notes": ["By their coarse meshes of k-points, the list's energies can be several meV off.", "The crystal's relaxation began in space group I4/m with 15 atoms in the primitive cell, and didn't keep that symmetry.", "The lowest calculated mixture of competing phases rests on the fitted energy of Pu, with which that metal's compounds can be off by 1 eV for each of its atoms. Alloys and other metal-rich compounds of Pu are left out in r²SCAN+U, and one of them might lower the mixture.", "This is the lowest state found from 33 collinear starts. The list's distances and energies, per Pu, are from rougher runs with fewer k-points, on the structure to which parallel spins first relaxed. With the two compared states relaxed and with the full k-points, the best other state lies 4.3 meV per Pu higher. The list leaves out further states, from +6.4 up.", "Parallel spins gain 13.9 meV per Pu by a distortion that changes the crystal's symmetry, to which an opposed order led, and the comparison allows for that. Much of that gain may come from another filling of the f orbitals, and not from the atoms' moves.", "The electrons with a U may settle in several states, and this is the lowest that a search found in this cell. The orbitals with a U have less symmetry than the starting structure, and the atoms were free to follow. An order of f orbitals can distort a crystal far more here than it really does.", "It is a half-metal, with its gap in the minority spin.", "The crystal comes out as a metal with its U, which suits insulators: a U favours moments, and an order of charges or orbitals that would open a gap can be missed."]}}